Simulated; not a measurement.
{"formula": "KSc3Cr2O8(OH)6", "space_group": "R-3m", "property": "relaxed structure and formation energy", "method": {"name": "r²SCAN", "program": "dft", "known_error": "On oxides and halides in our tests, it missed measured formation enthalpies by 0.07 eV per atom and volumes by 1% on average. Its competing phases and elements may have used any of our builds. Put on one zero, their energies agreed within 0.13 meV per atom in nine of ten, but about one magnetic run in fifty ended in another state."}, "notes": ["The hull is built from a list of measured and predicted phases of these elements, in the same method. Most of those were relaxed by a learned potential and then loosely by DFT, which in a few left the potential's cell as it was.", "In our tests the cohesive energies of 22 transition metals missed by 0.4 eV per atom on average, and a compound carries its elements' errors in proportion.", "The formation energy leaves out zero-point energy, which matters with so much hydrogen.", "A label such as O1 counts that element's sites, in the structure's order.", "Our list of phases has no other structure of this formula, so none was compared.", "In a chromate or an alkali metal's vanadate, the gap in r²SCAN can be too wide, as four were by 15 to 23% in our tests."], "structure": {"cell": {"a": 7.752, "c": 17.511}, "sites": [["K", "3a", 0, 0, 0], ["Sc", "9d", 0.5, 0, 0.5], ["Cr", "6c", 0, 0, 0.3151], ["O", "6c", 0, 0, 0.4075], ["O", "18h", 0.1148, 0.8852, 0.7183], ["O", "18h", 0.127, 0.873, 0.1364], ["H", "18h", 0.1391, 0.8609, 0.5511]], "relaxed_in": "r²SCAN", "before_relaxation": {"source": "a calculated one from the Open Quantum Materials Database", "space_group": "R-3m", "cell": {"a": 7.68, "c": 17.28}, "sites": [["K", "3a", 0, 0, 0], ["Sc", "9d", 0.5, 0, 0.5], ["Cr", "6c", 0, 0, 0.3187], ["O", "6c", 0, 0, 0.414], ["O", "18h", 0.1171, 0.8829, 0.7152], ["O", "18h", 0.1289, 0.8711, 0.1355], ["H", "18h", 0.135, 0.865, 0.5514]]}}, "values": {"formation_energy_eV_per_atom": -2.206, "energy_above_hull_meV_per_atom": 0, "cohesive_energy_eV_per_atom": 5.04, "band_gap_eV": 3.03, "gap_is_direct": false, "least_direct_gap_eV": 3.04, "density_g_per_cm3": 2.78, "volume_Å3_per_atom": 11.68, "magnetic_order": "none", "dimensions_of_bonding": 3, "is_polar": false, "nearest_neighbours_Å": {"O–H": 0.97, "Cr–O": 1.62, "Sc–O": 2.09, "K–O": 2.93}, "neighbours": {"K": "12 O (6 at 2.93 and 6 at 3.07 Å) [KO₁₂ icosahedron]", "Sc": "6 O (4 at 2.09 and 2 at 2.13 Å) [ScO₆ octahedron]", "Cr": "4 O (1 at 1.62 and 3 at 1.65 Å) [CrO₄ tetrahedron]", "O1": "1 Cr at 1.62 Å", "O2": "1 Cr at 1.65 Å, 1 Sc at 2.13 Å (Cr–O–Sc 130°) and 1 K at 3.07 Å", "O3": "1 H at 0.97 Å, 2 Sc at 2.09 Å (Sc–O–Sc 136°) and 1 K at 2.93 Å", "H": "1 O at 0.97 Å, facing 1 O at 2.00 Å (O–H···O 179°)"}, "shortest_distances_of_other_pairs_Å": {"Sc–Cr": 3.43, "K–Sc": 3.68, "Sc–Sc": 3.88}, "lowest_mixture_of_other_formulas": [{"formula": "Sc(OH)3", "space_group": "R-3", "share_of_atoms": 0.538, "formation_energy_eV_per_atom": -2.062, "structure_is_from": "the Materials Project"}, {"formula": "KScCr2O8", "space_group": "P-3m1", "share_of_atoms": 0.462, "formation_energy_eV_per_atom": -2.365, "structure_is_from": "Alexandria"}], "energy_above_that_mixture_meV_per_atom": -4}, "notes_on_the_results": {"notes": ["DFT reaches this structure both by itself and after a learned potential has taken the relaxation's first steps. No distortion of lower symmetry was looked for, except any that an order of spins or orbitals brings, so the crystal may be unstable against one.", "Through its 6 O, Sc shares corners with 4 Sc (Sc–O–Sc 136°) and 2 Cr. Through its 4 O, Cr shares corners with 3 Sc. That count leaves out K.", "The formation energy is relative to bcc K, hcp Sc (ferromagnetic in r²SCAN, unlike the real metal; the moments lower that metal by about 40 meV per Sc atom), antiferromagnetic bcc Cr, O₂ molecules and H₂ molecules.", "No moments survive from a start with parallel spins.", "The band gap is indirect, from the zone-boundary point k = (0.5, 0, 0.5) to the zone-boundary point k = (0, 0, 1.5). The least direct gap lies at the zone-boundary point k = (0.5, 0, 0.5). Here k is in the reciprocal axes of the conventional cell."]}, "run_times": {"relaxation_and_ground_state": ["The learned potential PET-OMat, first guess at the structure, which DFT may not use (26 atoms): 10 s on 4 vCPUs (AMD EPYC).", "r²SCAN single point, 3 runs (26 atoms): from 16 s (5×5×5 k-mesh) to 25 s (50 k-points, spin-polarised) on 4 vCPUs (Intel Xeon), summing to 60 s.", "r²SCAN relaxation, 2 runs (26 atoms, 3×3×3 k-mesh): 11 s (6 steps) and 32 s (7 steps) on 4 vCPUs.", "r²SCAN single point with band energies, 2 runs (26 atoms, 3×3×3 k-mesh): 5 s (bands at 37 k-points) and 8 s (bands at 51 k-points) on 16 vCPUs.", "Together these used 11 vCPU-minutes."]}}